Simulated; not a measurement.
{"formula": "Y2O2Te", "space_group": "I4/mmm", "property": "self-trapping of a carrier as a small polaron", "of": {"carrier": "electron"}, "method": {"name": "r²SCAN supercell at one k-point, searched from several distortions in PBEsol, with the carrier's self-interaction avoided by taking its energy from an orbital of the distorted, neutral cell and its forces from a run with a twentieth of it", "program": "VASP 6.6.1, with our DFT code for the permittivities", "known_error": "In 34 cases in oxides and halides, of which only three were free holes, it agreed with measurement on whether a carrier traps itself."}, "notes": ["A starting distortion around a single atom was calculated for Y, and for no other element.", "The values leave out spin–orbit coupling.", "The remaining notes are on the crystal's structure and ground state.", "The gap in r²SCAN is typically 20 to 30% too narrow, by our tests."], "structure": {"cell": {"a": 3.924, "c": 12.464}, "sites": [["Y", "4e", 0, 0, 0.3367], ["O", "4d", 0, 0.5, 0.25], ["Te", "2a", 0, 0, 0]], "relaxed_in": "r²SCAN", "starting_structure": "a calculated one from the Materials Project"}, "values": {"trapping_energy_eV": 0.0}, "ground_state": {"method": "r²SCAN", "program": "our DFT code", "energy_above_hull_meV_per_atom": 0, "magnetic_order": "none"}, "notes_on_the_results": {"notes": ["The supercell has 60 atoms, and its images lie 11.1 Å apart. In that cell, at one mean-value k-point, away from Γ, VASP relaxed two starting distortions with PBEsol, in which none bound the electron, and then the likeliest of them with r²SCAN. In r²SCAN, at that k-point, the undistorted cell's lowest empty orbital is 88% on Y and 7% on Te, counting only what lies within spheres about the atoms, which would miss much of it if it is s-like.", "No self-trapped electron was found. From the likeliest starting structure it spread too far to count as localised in both functionals, even when the forces that it exerts on the atoms were artificially increased. So the trapping energy is given as 0. A large polaron, wider than the cell, isn't ruled out."]}, "run_times": {"this_property": ["Our DFT code, r²SCAN single point (5 atoms, 100 k-points): 4 s on 4 vCPUs (AMD EPYC).", "Our DFT code, r²SCAN DFPT Γ-point phonons, permittivity and Born charges with their ground state (5 atoms, 147 k-points, further k-points of its own for the field's response): 34 s on 4 vCPUs (AMD EPYC)."]}}